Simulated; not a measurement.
{"step": "Ti(C2H5)I3* + H* → TiI3* + C2H6*", "face": "γ-TiAl(110)", "about": "Part of a network of reactions for the thermal atomic layer deposition of TiAl on itself. The slab was cut from the crystal at rev-vdW-DF2's lattice (a = 2.808, c = 4.064 Å), and is 8.4 Å thick, with its lowest 57% of atoms held and Al outermost. Its indices are those of the usual four-atom cell, whose a is √2 times that one. In rev-vdW-DF2 it had the lowest surface energy, by only 1 to 3%, of 8 endings of 5 low-index faces that aren't polar, each in its smallest cell, at chemical potentials midway between those of the film's equilibria with its two neighbouring solids. In rev-vdW-DF2's tests of this slab with Cl, CO and an adatom, a finer k-mesh than the energies' moved an energy of adsorption by up to 0.02 eV (1.3%), a wider cell (where the site was the same) by 0.02 eV (1.4%), and more held layers by 0.09 eV (6.0%), where the percentages are of those energies' mean size. The film is taken to be this form of the crystal, though it may grow in another, or be amorphous. The clean slab has no moment in rev-vdW-DF2, but r²SCAN+rVV10 has a magnetic state that is 5 meV an atom lower, which isn't used.", "method": "Plane-wave PAW DFT in our DFT code. rev-vdW-DF2 made the structures and vibrations, from starts that learned potentials proposed, and r²SCAN+rVV10, optB88-vdW and RPBE are single points on those structures. optB88-vdW is close kin to rev-vdW-DF2, so their agreement shows little, and RPBE has no dispersion, so it binds large fragments too weakly. A star marks what is adsorbed. Each fragment is alone in its cell on a clean face, where a film that grows is crowded and rough. Energies are electronic, with no zero-point energy unless they say so. The slab is Al48Ti36, with its lowest 48 atoms held, in a cell of 1.37 nm² by 27.5 Å, with a dipole correction. Its k-mesh is 2×2 shifted for structures and 3×3 for energies, which are extrapolated from a Gaussian smearing of 0.2 eV. Each energy had a search for lower electronic states. rev-vdW-DF2's also tested for a magnet, and the other methods have spin only where it found one. Wavenumbers are with the slab held still, so by the reduced mass the stretch of a bond to one of its atoms is too low, by up to about half where that atom is much the lighter. Reactants and products are each at their lowest found, and apart, from runs that aren't among those timed here. Atoms count as bonded within 1.22 times the sum of their covalent radii plus 0.1 Å, and hollows of different stacking aren't told apart.", "search": "The learned potential PET-MAD began 18 scans and 40 guesses with the bonds half made, and refined the lowest, which it also tried at 24 other places. Another learned potential climbed from 32 copies of the lowest tops. DFT tried 4 of the lowest paths, and a lower one may exist. Moves between sites and conformers are taken to be faster than the step. One calculator jumped between all these structures, which is the likely cause of any warning on its trajectory's energy.", "known_errors": ["Against 15 barriers of small molecules on Ru, Rh, Ir and NiAl, derived from measurements (three are those of functionals that match molecular beams, one of them RPBE), the mean absolute error was 0.41 eV (46% of the mean size) in rev-vdW-DF2, 0.50 (55%) in r²SCAN+rVV10, 0.35 (39%) in optB88-vdW and 0.16 (18%) in RPBE. On average rev-vdW-DF2 put the 7 from the gas 0.56 eV (77%) too low, the 5 splittings on the surface 0.29 eV (31%) too low and the 3 recombinations 0.28 eV (22%) too high. In rev-vdW-DF2, 29 differences between them of over 0.2 eV (0.87 on average) were 58% off, and 86% had the right sign. So rev-vdW-DF2 missed our pass mark (0.2 eV and 25%, with differences under 50% off and 85% right in sign). RPBE met it. Trends between faces are barely tested. No measured case had a halogen, a precursor or a large ligand, or was on Mo or a silicide.", "In all 26 whole reactions that were checked against tabulated enthalpies (of metal halides, carbonyls and RuO₄), all four methods put the way from the gaseous precursor to the film too far uphill, by a mean 1.6 to 1.9 eV a molecule (47% to 57% of the mean size). Their spread doesn't show this error, and how it's shared among the steps is unknown.", "A random 162 steps were searched again on PET-MAD alone, about three times as hard and from another seed. In rev-vdW-DF2 its top was over 0.1 eV lower (about 14% of a typical barrier) in 24, and that much higher in 11. Only 10 of the lower ones were converged saddles that lead to the products, and those were at most 0.5 eV lower.", "As a test of the program alone, VASP made r²SCAN+rVV10 single points on the same structures for 1099 steps of smaller fragments without spin. Its barriers differed from our DFT code's by a mean 0.004 eV (0.6% of their mean size), and by at most 0.03."], "outcome": "The top is a saddle that was converged on DFT's forces, with a negative curvature along its mode. DFT relaxations from its two sides gave the structures before and after it. Those could stop at 0.05 eV/Å, so either may be a shelf and no true minimum.", "top_above_the_reactants_eV": {"rev-vdW-DF2": 1.45, "r²SCAN+rVV10": 1.49, "optB88-vdW": 1.44, "RPBE": 1.26, "range": "0.23 eV, 16% of their mean size (0.05 eV without RPBE)"}, "reaction_energy_eV": {"rev-vdW-DF2": -0.03, "r²SCAN+rVV10": 0.04, "optB88-vdW": -0.04, "RPBE": -0.58, "range": "0.62 eV, 359% of their mean size (0.08 eV without RPBE)", "signs": "differ"}, "rates": {"about": "By transition-state theory, at kT/h over the highest in free energy of the top and the two sides, with no tunnelling, diffusion or count of equivalent paths. Where two fragments meet, a constant is per site, and is to be multiplied by both coverages. The adsorbate's atoms vibrate harmonically on a rigid slab, with imaginary modes and those under 50 cm⁻¹ raised to that, which understates the entropy of what is loosely bound.", "°C": [200, 300, 400], "forward": {"rev-vdW-DF2_zero_point_change_to_the_top_eV": -0.02, "rev-vdW-DF2_prefactor_over_the_top_at_300_°C_per_s": "1.2e+13", "log10_rate_constant_per_s": {"rev-vdW-DF2": [-2.1, 0.6, 2.5], "r²SCAN+rVV10": [-2.6, 0.2, 2.2], "optB88-vdW": [-2.1, 0.6, 2.5], "RPBE": [-0.2, 2.2, 3.8], "range": [2.4, 2.0, 1.6], "range_without_RPBE": [0.5, 0.4, 0.3]}}, "backward": {"rev-vdW-DF2_zero_point_change_to_the_top_eV": -0.13, "rev-vdW-DF2_prefactor_over_the_top_at_300_°C_per_s": "1.1e+10", "log10_rate_constant_per_s": {"rev-vdW-DF2": [-4.2, -1.7, 0.0], "r²SCAN+rVV10": [-3.9, -1.5, 0.2], "optB88-vdW": [-4.3, -1.8, -0.1], "RPBE": [-8.1, -5.0, -2.7], "range": [4.2, 3.5, 2.9], "range_without_RPBE": [0.4, 0.3, 0.3]}}}, "in_rev-vdW-DF2": {"apart": {"Ti(C2H5)I3*": "Ti to 4 Al and 1 Ti; C to 1 Al; I to 1 Al (×3)", "H*": "H to 1 Al and 2 Ti", "TiI3*": "Ti to 4 Al and 1 Ti; I to 1 Al (×3)", "C2H6*": "no bond to the slab"}, "along_the_path": {"before": {"eV_against_the_top_on_the_structures_mesh": -0.14, "parting_Ti1–C2_Å": 2.15, "forming_C2–H12_Å": 2.05, "bonded": "Ti to 3 Al and 1 Ti; I to 1 Al (×3); H to 1 Al"}, "top": {"eV_against_the_top_on_the_structures_mesh": 0.0, "parting_Ti1–C2_Å": 2.26, "forming_C2–H12_Å": 1.55, "bonded": "Ti to 3 Al and 1 Ti; I to 1 Al (×3); H to 1 Al"}, "after": {"eV_against_the_top_on_the_structures_mesh": -1.48, "parting_Ti1–C2_Å": 5.27, "forming_C2–H12_Å": 1.1, "bonded": "Ti to 4 Al and 1 Ti; I to 1 Al (×3)"}}, "at_the_top": {"bonds_to_the_slab_Å": {"Ti1–Al(s)": [2.75, 3.09, 3.19], "Ti1–Ti(s)": [3.19], "I9–Al(s)": [2.75], "I10–Al(s)": [2.7], "I11–Al(s)": [2.72], "H12–Al(s)": [1.85]}, "own_bonds_Å": {"Ti1–C2": 2.26, "Ti1–C5": 2.62, "C2–C5": 1.52, "Ti1–I9": 3.0, "Ti1–I10": 3.01, "Ti1–I11": 2.89, "Ti1–H12": 1.77}, "bader_charge_e": -1.34, "bader_charges_e": {"Ti1": 1.28, "C2": -0.23, "C5": -0.02, "I9": -0.64, "I10": -0.68, "I11": -0.64}, "work_function_eV": {"clean": 4.29, "with_it": 4.27}, "d_band_centre_of_the_bonded_atoms_when_clean_eV": 1.13, "largest_move_of_a_slab_atom_Å": 0.16, "wavenumbers_cm-1": "730i 16 28 31 59 65 70 90 96 97 121 146 163 168 188 217 224 328 414 512 782 927 991 1011 1113 1181 1376 1383 1402 1462 1581 2682 2951 2978 3023 3041", "structure_Å": "Ti1 0.00 0.00 1.91; C2 -1.07 1.45 3.27; H3 -0.65 2.44 3.06; H4 -2.15 1.54 3.44; C5 -0.38 0.71 4.41; H6 0.26 1.38 5.01; H7 -1.09 0.19 5.05; H8 0.34 -0.09 4.08; I9 2.32 1.77 2.64; I10 1.92 -2.13 2.83; I11 -1.98 -1.89 2.83; H12 -1.47 0.99 1.85; Ti(s) 0.28 -0.54 -1.23; Al(s) -1.78 -1.95 0.12; Al(s) 2.33 0.83 0.06; Al(s) -1.86 0.84 0.05; Al(s) 2.30 -1.97 0.16"}}, "run_times": ["a search for a fragment's poses with the learned potential PET-MAD (95 atoms): 1,185 s on 16 vCPUs (Intel Xeon).", "a search for a step's saddles with the learned potential PET-MAD (96 atoms): 2,208 s on 16 vCPUs (AMD EPYC).", "rev-vdW-DF2 search for a saddle and its ends in our DFT code, with the learned potential PET-MAD choosing the steps, 2 runs (96 atoms): 571 to 2,257 s each on 16 vCPUs (AMD EPYC, Intel Xeon).", "rev-vdW-DF2 relaxation of a slab in our DFT code (84 atoms): 24 s on 16 vCPUs (AMD EPYC).", "rev-vdW-DF2 single point on a slab in our DFT code, with a search for lower electronic states, 3 runs (84 to 96 atoms): 22 to 469 s each on 16 vCPUs (AMD EPYC).", "r²SCAN+rVV10 single point on a slab in our DFT code, with a search for lower electronic states, 2 runs (84 to 96 atoms): 122 to 256 s each on 16 vCPUs (AMD EPYC).", "optB88-vdW single point on a slab in our DFT code, with a search for lower electronic states, 2 runs (84 to 96 atoms): 37 to 69 s each on 16 vCPUs (AMD EPYC).", "RPBE single point on a slab in our DFT code, with a search for lower electronic states, 2 runs (84 to 96 atoms): 27 to 216 s each on 16 vCPUs (AMD EPYC, Intel Xeon).", "searches for saddles and their ends with a learned potential, and not DFT (96 atoms): 17 s on one shared H100.", "rev-vdW-DF2 force constants of an adsorbate by finite differences in our DFT code, 2 runs (96 atoms): 532 to 1,057 s each on 16 vCPUs (AMD EPYC, Intel Xeon)."]}